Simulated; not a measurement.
{"formula": "C8H6F3NO", "space_group": "P-1", "property": "refractive index and optical absorption", "method": {"name": "r²SCAN+rVV10 by independent particles, moved to HSE06's gap, without excitons, local fields, phonons or spin–orbit coupling", "program": "dft", "known_error": "In our tests on three crystals of molecules or rare-gas atoms the refractive index was 6 to 9% too high, partly because their relaxed cells are denser than the measured ones."}, "notes": ["Local fields, which are strong in a molecule or a molecular ion, would lower the index most along its bonds, and can halve the birefringence, though they hardly changed a carbonate's.", "The onsets rest on HSE06's gap, which is too narrow in such crystals, and leave out excitons, which lower a real edge and so take back much of that error, or reverse it. In our two tests, that gap lay 0.3 and 0.4 eV above the measured edge of absorption.", "Coordinates of k are in the reciprocal axes of the conventional cell.", "The remaining notes are on the crystal's structure and ground state.", "In a crystal of molecules, the gap in r²SCAN+rVV10 was typically 35 to 45% narrower than by G₀W₀ in our tests."], "structure": {"cell": {"a": 4.924, "b": 7.002, "c": 11.015, "alpha": 101.98, "beta": 99.07, "gamma": 99.03}, "sites": [["C", "2i", 0.0214, 0.2887, 0.1054], ["C", "2i", 0.0528, 0.1303, 0.1753], ["C", "2i", 0.0864, 0.8363, 0.3086], ["C", "2i", 0.0997, 0.6888, 0.3891], ["C", "2i", 0.156, 0.1756, 0.7789], ["C", "2i", 0.172, 0.0284, 0.8452], ["C", "2i", 0.2962, 0.1402, 0.2629], ["C", "2i", 0.3128, -0.0066, 0.3291], ["H", "2i", 0.236, 0.5077, 0.0424], ["H", "2i", 0.3321, 0.2974, 0.7938], ["H", "2i", 0.3606, 0.0362, 0.9131], ["H", "2i", 0.4427, 0.3613, 0.1093], ["H", "2i", 0.4711, 0.2644, 0.2822], ["H", "2i", 0.5019, 0.0012, 0.3965], ["O", "2i", 0.2164, 0.6886, 0.9402], ["N", "2i", 0.2553, 0.4053, 0.096], ["F", "2i", 0.0534, 0.7652, 0.5058], ["F", "2i", 0.0935, 0.4795, 0.6597], ["F", "2i", 0.3527, 0.6367, 0.407]], "relaxed_in": "r²SCAN+rVV10", "starting_structure": "a measured one from the Crystallography Open Database"}, "values": {"refractive_index_at_long_wavelengths": 1.72, "electronic_permittivity": 2.95, "refractive_index_at_589_nm": 1.76, "refractive_index_at_589_nm_by_polarisation": {"at 44° from c": 1.49, "at 31° from a": 1.87, "at 32° from b": 1.9}, "birefringence_at_long_wavelengths": 0.361, "birefringence_at_589_nm": 0.409, "abbe_number": 22, "onset_of_direct_absorption_at_1_per_μm_eV": 4.5, "onset_above_band_gap_eV": 0.04, "onset_of_direct_absorption_at_10_per_μm_eV": 4.56, "direct_absorption_at_589_nm_per_μm": 0, "efficiency_of_an_ideal_solar_cell_0.5_μm_thick_by_direct_absorption_percent": 0.0}, "ground_state": {"method": "r²SCAN+rVV10", "program": "dft", "energy_above_hull_meV_per_atom": 241, "magnetic_order": "none"}, "notes_on_the_results": {"notes": ["Every transition is moved up by 0.75 eV, which makes the least direct gap 4.46 eV, as in HSE06. That is also its band gap.", "The transition across r²SCAN+rVV10's least direct gap, at the zone-boundary point k = (0.5, 0, 0), is forbidden or nearly so: its Kane energy 2|p|²/m is under 0.01 eV. The first transition at that point whose mean Kane energy is 1 eV or more lies 0.06 eV higher. But absorption is strong just above that gap, so the transition across the least direct gap doesn't describe the edge.", "Some polarisation reaches 1 per μm at 4.48 eV, and at 4.94 eV all of them do, a spread of 0.45 eV. The first polarisation lies at 26° from a and the last at 36° from c, 84° apart.", "Up to 11 eV, the mean ε₂, smoothed by 0.1 eV, has peaks of 4.9 at 5.3 eV, 3.8 at 6.1 eV and 1.3 at 7.8 eV.", "The remaining notes are on the crystal's structure and ground state.", "Its volume ends 8% smaller than in the measured structure from which it began. The calculation leaves out thermal and zero-point expansion."]}, "run_times": {"this_property": ["HSE06 single point with band energies (38 atoms, 20 k-points, bands at 6 k-points): 20 s on 16 vCPUs (AMD EPYC).", "r²SCAN+rVV10 single point with independent-particle optics (38 atoms, 56 k-points, 160 bands, k·p interpolation between the k-points): 33 s on 16 vCPUs (AMD EPYC).", "r²SCAN+rVV10 single point with independent-particle optics (38 atoms, 56 k-points, 1 k-point for the optics, 57 empty bands): 12 s on 16 vCPUs (AMD EPYC).", "Together these used 17 vCPU-minutes."]}}